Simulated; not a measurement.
{"subject": "Segregation of Cl in place of Rh to the Σ5 (310)[001] symmetric tilt boundary of RhAl (CsCl type)", "series": ["Guests in place of Rh at the Σ5 (310)[001] symmetric tilt boundary of RhAl (CsCl type), in which the guest changes", "Cl in place of Rh at the grain boundaries of RhAl (CsCl type), in which the boundary changes"], "method": "Plane-wave PAW r²SCAN, at a cutoff of 450 eV, with no spin–orbit coupling, zero-point energy or entropy. The periodic cell has 156 sites and one guest for every 0.84 nm² of the boundary, 8.9 Å from its images. Its size is fixed, and its second boundary, whose atoms are held, is 12.7 Å away. The learned potential PET-MAD proposed forms at the boundary from 34 starts. r²SCAN relaxed 4 of those forms, mostly the likeliest to be lowest. The perfect crystal, in a cell of 128 sites, was searched likewise. Throughout, the perfect crystal included, the guest replaces one Rh atom. It may prefer another sort of site, which isn't compared here. A guest beside a vacancy wasn't tried, and a large one may lie lower there. Relaxations ran to 0.015 eV/Å, looser than the program's default, on 5 k-points with a Gaussian smearing of 0.25 eV. Each energy is a single point on 27 k-points, at a smearing of 0.15 eV, with a search for lower electronic states, extrapolated to no smearing. In those the program solves a few k-points and interpolates to the rest, which isn't its default, and the search's trials take a coarser mesh. The other cells' meshes are about as dense. The other methods are such single points on r²SCAN's lowest structures, scaled to their own volume of RhAl: PBEsol (390 eV, lengths × 0.9977) and RPBE (390 eV, lengths × 1.0142). Neighbours are an element's atoms up to 1.25 times as far as its nearest. A segregation energy is a form's energy less that of the guest's lowest form in the perfect crystal, so a negative one means that the boundary binds it. The perfect crystal's lowest form was also relaxed in r²SCAN in a cell of 432 sites. That changes its lowest energy by -0.21 eV in r²SCAN, and the segregation energies count from there. PBEsol and RPBE take r²SCAN's change. Whether the guest would dissolve or precipitate isn't tested.", "known_errors": "In our tests on 6 cases in conducting compounds, twice the area moved the lowest segregation energy by 0.03 eV on average (3% of the mean size, and at most 0.05 eV), and the change in the work of separation by 0.02 eV on average (2% of the mean size, and at most 0.03 eV). Harder searches on other potentials found a form over 0.05 eV lower, in the bulk or at the boundary, in 1 of 20 random cases, and on the faces in 1 of 20. The wider cells were of NiAl, RuAl and TiN, the searches were in those, ZrN and TaN, and neither had a silicide or an antisite. ", "lab_check": "Too few measurements could be compared to pass or fail our segregation energies in conducting compounds. Against the only one, a loosely measured free energy in NiAl, r²SCAN bound the guest too strongly, by 438% of the measured size.", "clean_boundary": {"method": "r²SCAN", "crystal": "CsCl type", "sigma": 5, "disorientation_deg": 36.87, "energy_J_m2": 1.503, "excess_volume_A": 0.47, "work_of_separation_J_m2": 3.5, "roomiest_hole_radius_A": 2.24, "roomiest_hole_radius_in_the_bulk_A": 1.67, "repeat_in_coincidence_cells": 1, "found_by": "A search of 1,000 trials on interatomic potentials, ranked by the learned PET-MAD, varied the grains' slide, the boundary's number of atoms and its repeat, at the crystal's composition. r²SCAN relaxed the lowest candidates, and this is the lowest of those that ended soundly, or the simplest that ties with it."}, "in_the_perfect_crystal": [{"form": "in place of Rh", "r²SCAN": {"site_without_the_guest": {"neighbours": "8 Al at a mean 2.58 Å and 6 Rh at a mean 2.98 Å", "Voronoi_volume_A3": 13.2}, "guest_off_that_site_A": 0.5, "guest_to_neighbours_A": {"Al": [2.42, 2.43, 2.43, 2.44, 2.87, 2.88, 2.88, 2.88], "Rh": [2.57, 3.09, 3.09, 3.1, 3.11]}, "guest_Voronoi_volume_A3": 13.8, "largest_move_of_the_host_A": 0.11, "guest_Bader_charge_e": -1.13}}], "at_the_boundary": [{"form": "in place of Rh, 0.8 Å from the plane", "such_places_per_nm2": 7.13, "r²SCAN": {"site_without_the_guest": {"neighbours": "6 Al at a mean 2.56 Å and 5 Rh at a mean 2.87 Å", "Voronoi_volume_A3": 14.3}, "guest_off_that_site_A": 0.94, "guest_to_neighbours_A": {"Rh": [2.32, 2.61], "Al": [2.34, 2.34]}, "guest_Voronoi_volume_A3": 16.3, "largest_move_of_the_host_A": 0.24, "guest_Bader_charge_e": -0.88, "segregation_energy_eV": -2.36}}, {"form": "in place of Rh, 1.2 Å from the plane", "such_places_per_nm2": 7.13, "r²SCAN": {"site_without_the_guest": {"neighbours": "8 Al at a mean 2.61 Å and 5 Rh at a mean 2.98 Å", "Voronoi_volume_A3": 13.9}, "guest_off_that_site_A": 1.19, "guest_to_neighbours_A": {"Al": [2.24, 2.24], "Rh": [2.44, 3.03]}, "guest_Voronoi_volume_A3": 16.4, "largest_move_of_the_host_A": 0.5, "guest_Bader_charge_e": -1.03, "segregation_energy_eV": -1.98}}, {"form": "in place of Rh, on the plane (the roomiest site)", "such_places_per_nm2": 3.56, "r²SCAN": {"site_without_the_guest": {"neighbours": "8 Al at a mean 2.66 Å and 6 Rh at a mean 3.14 Å", "Voronoi_volume_A3": 15.0}, "guest_off_that_site_A": 1.14, "guest_to_neighbours_A": {"Rh": [2.4, 2.4], "Al": [2.61, 2.62, 2.63, 2.63]}, "guest_Voronoi_volume_A3": 17.1, "largest_move_of_the_host_A": 0.19, "guest_Bader_charge_e": -0.82, "segregation_energy_eV": -1.75}}, {"form": "in place of Rh, 2.8 Å from the plane (the tightest site)", "such_places_per_nm2": 7.13, "r²SCAN": {"site_without_the_guest": {"neighbours": "8 Al at a mean 2.58 Å and 6 Rh at a mean 3.01 Å", "Voronoi_volume_A3": 13.3}, "guest_off_that_site_A": 1.37, "guest_to_neighbours_A": {"Al": [2.4, 2.57, 2.75, 2.85], "Rh": [2.42, 2.44]}, "guest_Voronoi_volume_A3": 16.3, "largest_move_of_the_host_A": 1.55, "guest_Bader_charge_e": -0.86, "segregation_energy_eV": -1.1}}], "lowest_form": {"segregation_energy_eV": {"r²SCAN": -2.36, "PBEsol": -2.04, "RPBE": -1.97}, "agreement": "The methods agree on the sign. In r²SCAN, PBEsol and RPBE the boundary binds the guest. They span 0.39 eV, or 17% of the largest."}, "cohesion": {"method": "The cell is parted at a weak cut, though not the weakest, by 13 Å of vacuum, with a dipole correction, and relaxed. The change in the work of separation is the guest's energy on the faces less that in its lowest form at the boundary (Rice and Wang's measure), so a positive one strengthens it and a negative one embrittles it. This is ideal brittle parting, with no plasticity, and it matters only as far as the guest gathers there. r²SCAN relaxed 2 of the potential's forms on the faces.", "lab_check": "Too few measurements could be compared to pass or fail our changes to cohesion in conducting compounds. r²SCAN had the right sign for 0 of 2 guests that mechanical tests find to strengthen NiAl's boundaries, or for 2 of 2 with the guest left where the cut finds it. No other compound was checked.", "with_the_guest_in_its_lowest_form_on_or_just_under_either_face": {"form": "0.6 Å beyond the outermost plane of a face that ends in Rh, with one Rh site left empty 2.3 Å away", "r²SCAN": {"site_without_the_guest": {"neighbours": "4 Al at a mean 2.46 Å and 3 Rh at a mean 2.92 Å"}, "guest_off_that_site_A": 2.31, "guest_to_neighbours_A": {"Al": [2.28], "Rh": [2.53]}, "largest_move_of_the_host_A": 0.11, "guest_Bader_charge_e": -0.77, "change_in_work_function_eV": 0.27, "segregation_energy_eV": -6.68}, "change_in_work_of_separation_eV_per_guest": {"r²SCAN": -4.32, "PBEsol": -4.05, "RPBE": -4.0}, "at_this_coverage": {"r²SCAN": {"J_m2": -0.82, "percent_of_the_clean_work": -23.5}}, "agreement": "The methods agree on the sign. In r²SCAN, PBEsol and RPBE it lowers the work of this parting, which may not be the easiest. They span 0.32 eV, or 7% of the largest."}, "with_the_guest_left_where_that_cut_finds_it": {"form": "1.5 Å beyond the outermost plane of a face that ends in Rh, with one Rh site left empty 2.3 Å away", "r²SCAN": {"site_without_the_guest": {"neighbours": "4 Al at a mean 2.46 Å and 3 Rh at a mean 2.92 Å"}, "guest_off_that_site_A": 2.32, "guest_to_neighbours_A": {"Al": [2.29], "Rh": [2.51]}, "largest_move_of_the_host_A": 0.13, "guest_Bader_charge_e": -0.76, "change_in_work_function_eV": 0.5, "segregation_energy_eV": -6.58}, "change_in_work_of_separation_eV_per_guest": {"r²SCAN": -4.21, "PBEsol": -3.96, "RPBE": -3.94}, "at_this_coverage": {"r²SCAN": {"J_m2": -0.8, "percent_of_the_clean_work": -22.9}}, "agreement": "The methods agree on the sign. In r²SCAN, PBEsol and RPBE it lowers the work of this parting, which isn't the easiest. They span 0.27 eV, or 6% of the largest."}}, "structure": {"about": "The lowest form at the boundary, relaxed in r²SCAN, in Å, from the guest outwards. The boundary is normal to z.", "cell": [[8.936, 0.0, 0.0], [0.0, 9.419, 0.0], [0.0, 0.0, 25.427]], "atoms": "Cl 0.00 0.00 0.00; Rh 0.00 0.90 2.14; Al 1.61 -1.17 -1.23; Al -1.61 -1.17 -1.22; Rh 0.00 -2.46 0.89; Al 1.46 1.67 -2.20; Al -1.46 1.67 -2.20; Rh 3.00 0.81 -0.49; Rh -3.00 0.81 -0.49; Al -1.49 2.71 0.85; Al 1.49 2.71 0.85; Rh 0.00 -0.21 -3.23; Al -1.51 -1.10 2.79; Al 1.51 -1.10 2.79; Rh 0.00 -2.95 -2.23; Rh -2.96 0.84 2.11; Rh 2.96 0.84 2.11; Rh 0.00 3.56 -1.26; Rh 2.98 -2.23 0.83; Rh -2.98 -2.23 0.83; Al 1.50 -3.97 -0.48; Al -1.50 -3.97 -0.48; Rh 2.98 -0.23 -3.20; Rh -2.98 -0.23 -3.20; Al -1.50 1.71 3.92; Al 1.50 1.71 3.92; Rh 0.00 3.61 2.96; Al 4.47 -1.13 -1.11; Al 1.51 -3.96 2.15; Al -1.51 -3.96 2.15; Rh 2.97 3.56 -1.24; Rh -2.97 3.56 -1.24; Rh 2.99 -3.02 -2.26; Rh -3.00 -3.02 -2.26; Rh 0.00 -0.20 4.84; Al 1.48 -2.09 -4.14; Al -1.48 -2.09 -4.14; Rh 0.00 2.60 -4.13; Rh 0.00 -2.96 3.89; Al 4.47 2.65 0.85; Al 4.47 1.67 -2.25; Al 1.48 0.70 -5.06; Al -1.49 0.70 -5.06; Al -4.47 -1.08 2.74; Rh -2.99 3.60 2.93; Rh 2.99 3.60 2.93; Al 1.48 4.47 -3.15; Al -1.48 4.47 -3.15; Rh -2.98 -0.21 4.85; Rh 2.98 -0.21 4.85; Rh 2.97 2.60 -4.13; Rh -2.98 2.60 -4.14; Rh -2.99 -2.96 3.90; Rh 2.99 -2.96 3.90; Al 4.47 -3.97 -0.47; Al -4.47 1.69 3.89; Rh 0.00 -1.20 -6.07; Al -1.49 -2.06 5.78; Al 1.49 -2.06 5.78; Al -4.47 -3.93 2.14; Rh 0.00 2.63 5.81; Rh 0.00 -4.00 -5.04; Al 4.47 -2.09 -4.14; Al -1.49 4.51 4.82; Al 1.49 4.51 4.82; Al 4.47 0.71 -5.06; Rh 2.98 -1.18 -6.03; Rh -2.98 -1.18 -6.03; Al 1.49 0.72 6.71; Al -1.49 0.72 6.71; Rh -2.98 2.63 5.80; Rh 2.98 2.63 5.80; Al 4.47 4.45 -3.15; Rh 2.98 -4.00 -5.04; Rh -2.98 -4.00 -5.04; Rh 0.00 1.64 -6.94; Al 1.49 3.54 -6.02; Al -1.49 3.54 -6.02; Al -4.47 -2.06 5.79; Rh 2.98 1.64 -6.94; Rh -2.98 1.64 -6.94; Al 1.49 -3.09 -6.95; Al -1.49 -3.09 -6.95; Rh 0.00 -1.16 7.68; Rh 0.00 -3.96 6.69; Al -4.47 4.51 4.82; Al 1.49 -0.23 -7.93; Al -1.49 -0.23 -7.93; Al -4.47 0.72 6.71; Al 4.47 3.54 -6.02; Rh 2.98 -1.16 7.68; Rh -2.98 -1.16 7.68; Rh -2.98 -3.97 6.70; Rh 2.98 -3.97 6.70; Al -1.49 3.56 7.68; Al 1.49 3.56 7.68; Rh 0.00 1.66 8.59; Al 4.47 -3.09 -6.94; Rh 0.00 4.48 -7.87; Al 4.47 -0.23 -7.92; Rh 0.00 -2.19 -8.85; Rh 2.98 1.66 8.59; Rh -2.98 1.66 8.59; Al -1.49 -3.07 8.60; Al 1.49 -3.07 8.60; Al 1.49 2.58 -8.83; Al -1.49 2.58 -8.83; Rh 2.98 4.48 -7.87; Rh -2.98 4.48 -7.87; Al 4.47 3.56 7.68; Rh -2.98 -2.18 -8.83; Rh 2.98 -2.18 -8.83; Al -1.49 -0.22 9.57; Al 1.49 -0.22 9.57; Rh 0.00 0.68 -9.81; Al 4.47 -3.07 8.60; Al 4.47 2.58 -8.84; Rh -2.98 0.68 -9.81; Rh 2.98 0.68 -9.81; Rh 0.00 4.49 9.52; Al 4.47 -0.22 9.57; Rh 0.00 -2.17 10.48; Al 1.49 -1.21 -10.59; Al -1.49 -1.21 -10.59; Al 1.49 -4.05 -9.95; Al -1.49 -4.05 -9.95; Al 1.49 2.59 10.49; Al -1.49 2.59 10.49; Rh -2.98 4.49 9.52; Rh 2.98 4.49 9.52; Rh 2.98 -2.17 10.48; Rh -2.98 -2.17 10.48; Rh 0.00 3.46 -10.60; Rh 0.00 0.68 11.47; Rh 2.98 3.46 -10.60; Rh -2.98 3.46 -10.60; Al 4.47 -1.21 -10.59; Al 4.47 -4.05 -9.95; Al 4.47 2.59 10.49; Rh 2.98 0.68 11.46; Rh -2.98 0.68 11.46; Al 1.49 1.64 -11.89; Al -1.49 1.64 -11.89; Rh 0.00 -2.93 -11.89; Al 1.49 -4.05 11.60; Al -1.49 -4.05 11.60; Al 1.49 -1.21 12.24; Al -1.49 -1.21 12.24; Rh 2.98 -2.93 -11.89; Rh -2.98 -2.93 -11.89; Rh 0.00 3.46 12.25; Al 4.47 1.64 -11.89; Rh 2.98 3.46 12.25; Rh -2.98 3.46 12.25; Al 4.47 -4.05 11.60; Al 4.47 -1.21 12.24"}, "run_times": ["relaxations with the learned potential PET-MAD, which propose the guest's sites, 3 runs (128 to 156 atoms): 68 to 351 s each on 16 vCPUs (AMD EPYC, Intel Xeon).", "r²SCAN relaxation, 12 runs (128 to 156 atoms): 104 to 696 s each on 8 vCPUs (AMD EPYC, Intel Xeon).", "r²SCAN single point, with a search for lower electronic states, in the DFT code, 4 runs (128 to 432 atoms): 32 to 151 s each on one H100.", "r²SCAN single point, with a search for lower electronic states, in the DFT code, 7 runs (128 to 156 atoms): 207 to 1,532 s each on 16 vCPUs (AMD EPYC, Intel Xeon).", "PBEsol stresses of the perfect crystal, for its lattice, in the DFT code (2 atoms): 10 s on 16 vCPUs (AMD EPYC).", "PBEsol single point, with a search for lower electronic states, in the DFT code, 2 runs (128 to 156 atoms): 104 to 482 s each on 16 vCPUs (AMD EPYC, Intel Xeon).", "PBEsol single point, with a search for lower electronic states, in the DFT code, 5 runs (128 to 156 atoms): 21 to 33 s each on one H200.", "RPBE stresses of the perfect crystal, for its lattice, in the DFT code (2 atoms): 8 s on 16 vCPUs (AMD EPYC).", "RPBE single point, with a search for lower electronic states, in the DFT code, 2 runs (128 to 156 atoms): 90 to 351 s each on 16 vCPUs (AMD EPYC, Intel Xeon).", "RPBE single point, with a search for lower electronic states, in the DFT code, 5 runs (128 to 156 atoms): 20 to 35 s each on one H200.", "r²SCAN relaxation (156 atoms): 18 s on one H200.", "r²SCAN relaxation, 3 runs (156 atoms): 280 to 479 s each on 16 vCPUs (AMD EPYC, Intel Xeon).", "r²SCAN single point, with a search for lower electronic states, in the DFT code, 3 runs (156 atoms): 50 to 58 s each on one H200.", "r²SCAN relaxation (432 atoms): 30 s on one H100."]}